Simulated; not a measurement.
{"formula": "Mo3Sb7", "space_group": "Im-3m", "property": "sound speeds, the Debye temperature, and rough estimates of the thermal conductivity", "method": {"name": "Christoffel's equation for sound, starting from the crystal as relaxed in BLYP", "program": "dft", "run_in": "BLYP", "by_quantity": ["Debye temperature, longitudinal speed of sound, transverse speed of sound: BLYP, from the elastic constants"], "in_general": "The elastic constants, from strained cells in the ground state's own method, give the speeds and the Debye temperature. Cahill's model gives the conductivity of a glass, and Slack's formula a rough one for the crystal, with no scattering calculated and the anharmonicity guessed from Poisson's ratio. In our test on 51 measured crystals, with r²SCAN's elastic constants, Slack's was typically off by a factor of 2.6, either way. The ground state's own program gives the stresses. Our own scripts fit the elastic constants to them, and apply the published formulas."}, "values": {"longitudinal_sound_speed_of_a_polycrystal_in_km/s": 4.3, "shear_sound_speed_of_a_polycrystal_in_km/s": 2.35, "Debye_mean_of_the_sound_speeds_in_km/s": 2.62, "highest_sound_speed_in_any_direction_in_km/s": 4.41, "lowest_sound_speed_in_any_direction_in_km/s": 2.14, "acoustic_impedance_of_a_polycrystal_in_MRayl": 33.8, "Debye_temperature_from_the_elastic_constants_in_K": 270, "least_lattice_thermal_conductivity_at_300_K_by_Cahill's_model_in_W/(m_K)": 0.57, "lattice_thermal_conductivity_at_300_K_by_Slack's_formula_in_W/(m_K)": null}, "structure": {"cell": {"a": 9.881}, "sites": [["Mo", "12e", 0.3417, 0, 0], ["Sb", "12d", 0.25, 0, 0.5], ["Sb", "16f", 0.1604, 0.1604, 0.1604]], "relaxed_in": "BLYP", "starting_structure": "a calculated one from the Alexandria database"}, "notes_on_the_results": {"notes": ["Sound, from the elastic constants by the DFT code's BLYP: in a polycrystal 4.30 km/s lengthwise and 2.35 in shear, from a bulk modulus of 87.2 GPa, a shear modulus of 43.4 GPa and a density of 7.85 g/cm³. Its acoustic impedance is 33.8 MRayl.", "The three waves' speeds in km/s are 4.15, 2.51 and 2.51 along a. Over all directions they range from 2.14 to 4.41.", "Debye temperature: 270 K, from a mean speed of 2.62 km/s, which is over the single crystal's directions and weights the slowest waves most.", "Cahill's model gives 0.57 W/(m K) at 300 K for the conductivity that its lattice would have as a glass, which is roughly the least that it could have.", "In BLYP it is a metal, whose electrons carry and scatter heat, so Slack's estimate is left out."]}, "run_times": {"this_calculation": ["BLYP relaxation in a fixed cell for the elastic constants, 2 runs (20 atoms, 8×8×8 k-mesh): 4.0 min (7 steps) and 4.6 min (6 steps) on 16 vCPUs."]}}